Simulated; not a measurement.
{"formula": "HgRe2O8", "space_group": "P-3", "property": "band gap", "method": {"name": "HSE06, without phonons or spin–orbit coupling, but for the values that name the coupling", "program": "dft"}, "notes": ["HSE06's band edges were sought on its k-mesh, at points where the ground state's bands lie at or near their edges, and where its own levels pointed to a narrower gap. So a place that symmetry doesn't fix is usually taken from those bands, and is only rough.", "The change that spin–orbit coupling makes to the gap is from HSE06 made self-consistent with it.", "Coordinates of k are in the reciprocal axes of the conventional cell."], "caution": "The crystal's structure or ground state is in some doubt; see the notes after the results.", "values": {"band_gap_eV": 4.4, "gap_type": "indirect", "valence_top_at": "L", "conduction_bottom_at": "near k = (0.33, 0.33, 0.33)", "least_direct_gap_eV": 4.52, "least_direct_gap_at": "near k = (0.22, 0.39, 0.4)", "band_gap_with_spin_orbit_eV": 4.33, "least_direct_gap_with_spin_orbit_eV": 4.44}, "structure": {"cell": {"a": 5.468, "c": 7.338}, "sites": [["Hg", "1a", 0, 0, 0], ["Re", "2d", "1/3", "2/3", 0.2673], ["O", "2d", "1/3", "2/3", 0.499], ["O", "6g", 0.0439, 0.3575, 0.1878]], "relaxed_in": "r²SCAN+rVV10", "starting_structure": "a calculated one, made by putting other elements into a structure from the Materials Project or the Crystallography Open Database and relaxing it with the learned potential PET-OMat"}, "ground_state": {"method": "r²SCAN+rVV10", "program": "dft", "energy_above_hull_meV_per_atom": 40, "band_gap_eV": 3.36, "band_gap_with_spin_orbit_eV": 3.28, "magnetic_order": "none"}, "notes_on_the_results": {"notes": ["The remaining notes are on the crystal's structure and ground state.", "The crystal's relaxation moved far from the starting structure.", "The crystal lies 40 meV per atom above another structure of this formula, one built by analogy with a form of PbRe₂O₈, in space group P31m."], "on_the_method": {"known_error": "In our tests on 35 oxides of early transition metals to which it gave over 4 eV, HSE06's gap was always wider than the measured one, mostly an edge of absorption, by 1.0 eV on average."}}, "run_times": {"this_property": ["HSE06 single point with band energies, 2 runs (11 atoms): 7 s (24 k-points, bands at 1 k-point) and 9 s (18 k-points, bands at 3 k-points) on 16 vCPUs.", "HSE06+SOC single point with band energies (11 atoms, 18 k-points, bands at 3 k-points): 72 s on 16 vCPUs (AMD EPYC).", "Together these used 23 vCPU-minutes."]}}